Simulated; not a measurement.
{"title": "On MgCl₂(10-14), one Mg atom takes 1 CH₃CN", "sort": "ligand addition", "process": "A model of a step in thermal atomic layer etching. Materials and reagents are varied systematically, so this pair needn't be a known or workable etch.", "surface": "MgCl₂(10-14). The reacting atom is one of the top Mg atoms, chosen for its low coordination. It starts with 5 Cl as neighbours, of which no Cl is terminal.", "notation": "Each energy is that of its equation's right side less the left, so it's negative where energy is released. What isn't in square brackets is a gas.", "series": [{"series": "On chlorides, heavier halides and chlorinated surfaces, a metal atom takes 1 CH₃CN", "what_changes": "the surface", "here": "MgCl₂(10-14)"}, {"series": "On the (10-14) face of a dichloride of the CdCl₂ type, a metal atom takes 1 CH₃CN", "what_changes": "the compound", "here": "MgCl₂"}, {"series": "On MgCl₂(10-14), one Mg atom takes 1 of a neutral base", "what_changes": "the ligand", "here": "CH₃CN"}, {"series": "On MgCl₂(10-14), one Mg atom takes one CH₃CN after another", "what_changes": "their number", "here": 1}], "method": {"slab": "The slab was cut from the crystal, at r²SCAN+rVV10's lattice, as a stoichiometric and nonpolar one whose ending the learned potential PET-MAD chose. Both its sides were relaxed in r²SCAN+rVV10 before its lowest atoms were held. For this record DFT relaxed all but the 18 held atoms of the slab's 72 (Mg₂₄Cl₄₈), in a periodic cell of 13.03 by 13.03 Å at 113° (1.56 nm²) that is 27.5 Å high.", "dft": "Plane-wave PAW DFT in our DFT code, with a cutoff of 570 eV (around which the plane waves fade out), the Γ point alone, Gaussian smearing of 0.02 eV and a dipole correction. Each gas is one molecule in a box, at the same cutoff. Structures were converged on r²SCAN+rVV10's own forces, to 0.03 eV/Å unless a doubt says otherwise, by our optimiser, in which a learned potential only chooses the next point. Each energy is then a single point with a search for lower electronic states, magnetic ones included. The values in HSE06-D3(BJ), rev-vdW-DF2, RPBE and ωB97M-V are such single points on r²SCAN+rVV10's structures, and not those methods' own minima or saddles. RPBE has no dispersion term, so can put a state that dispersion binds, as it does a large adsorbed molecule, far too high.", "search": "Each changed surface was searched with the potential PET-MAD-S 1.6, learned from r²SCAN without spin, with D3(BJ) added, in 144 to 480 relaxations from random starts, short hot dynamics, ligands placed anew and hops of anions. Only forms in which every ligand is whole and bonded to the reacting atom, and no other metal atom has moved by over 1.6 Å, were counted. Those counts include a deeper search, from new starts and with more moves of anions, for the surface without its Mg atom and 2 Cl. The vacancy was also searched without the limit on moves, which gained 0.1 eV at most. Molecules' shapes and spins were searched with the learned potential OrbMol-v2. DFT relaxed the lowest one or few of each, and its own lowest is given. A lower form may exist.", "crystal": "The bulk crystal is MgCl₂ in the space group R-3m, relaxed in r²SCAN+rVV10, with a 7×7×7 mesh of k-points."}, "known_errors": ["This sort of step hasn't been checked against measurements on surfaces.", "A search with twice the effort and another seed led DFT to a form of one of the changed surfaces over 0.1 eV lower in 11 of 46 repeated cases (by up to 1.33 eV). Those repeats were made without any deeper search. On halides, slabs with 1.5 to 2.1 times the atoms changed 12 cases' energies by 0.076 eV on average (2.1% of their mean size), and by at most 0.22. VASP, on the same structures and where it found the same total moments, changed 26 cases' energies by 0.035 eV on average (1.3% of their mean size), and by at most 0.18. A finer k-mesh changed 24 cases' energies by 0.007 eV on average (0.2% of their mean size), and by at most 0.08.", "With two or more ligands on the atom, one search alone can miss a far lower form. ", "Molecules and crystals passed our check of the changes between like cases, against measured or tabulated enthalpies, which include the vibrations that these energies lack. r²SCAN+rVV10's mean errors, with their shares of the enthalpies' mean size, were 0.17 eV (5%) for 19 sublimations of halides, 0.10 eV (9%) for 13 gaseous dimers and adducts, 0.31 eV (33%) for 9 gas reactions that each exchange two to four F for Cl (half of it from InF₃ alone) and 0.33 eV (35%) for 4 reactions that form gaseous acetylacetonates. In the first two groups its values mostly lie above the enthalpies. On r²SCAN+rVV10's structures the four shares were 4, 8, 50 and 52% in HSE06-D3(BJ); 11, 10, 39 and 46% in rev-vdW-DF2; 43, 42, 41 and 53% in RPBE; 4, 5, 35 and 24% in ωB97M-V.", "Energies are electronic ones, extrapolated to no smearing, with no zero-point, thermal or entropy terms and no spin–orbit coupling. They hold for this slab and coverage, and the slab's size wasn't varied for this case.", "These are differences between minima. No barrier was calculated, nor any decomposition of the ligands, and each gas is the one written molecule, though some would condense or form larger ones."], "values": [{"quantity": "energy to take up the last ligand", "definition": "[the starting surface] + CH₃CN → [the surface with 1 CH₃CN on its Mg atom]", "eV": {"r²SCAN+rVV10": -0.92, "HSE06-D3(BJ)": -0.9, "rev-vdW-DF2": -0.84, "RPBE": -0.47, "ωB97M-V": -0.91}, "agreement": "The 4 methods with dispersion agree on the sign, and span 0.08 eV, or 9% of r²SCAN+rVV10's value. RPBE, without dispersion, has the same sign as r²SCAN+rVV10."}, {"quantity": "energy for the atom to leave with its ligands", "definition": "[the surface with 1 CH₃CN on its Mg atom] → [the surface without its Mg atom and 2 Cl] + MgCl₂(CH₃CN)", "eV": {"r²SCAN+rVV10": 3.16, "HSE06-D3(BJ)": 3.27, "rev-vdW-DF2": 2.88, "RPBE": 1.57, "ωB97M-V": 3.22}, "agreement": "The 4 methods with dispersion agree on the sign, and span 0.39 eV, or 12% of r²SCAN+rVV10's value. RPBE, without dispersion, has the same sign as r²SCAN+rVV10."}, {"quantity": "energy for the atom to leave as its plain halide", "definition": "[the starting surface] → [the surface without its Mg atom and 2 Cl] + MgCl₂", "eV": {"r²SCAN+rVV10": 3.39, "HSE06-D3(BJ)": 3.48, "rev-vdW-DF2": 3.07, "RPBE": 1.98, "ωB97M-V": 3.39}, "agreement": "The 4 methods with dispersion agree on the sign, and span 0.41 eV, or 12% of r²SCAN+rVV10's value. RPBE, without dispersion, has the same sign as r²SCAN+rVV10."}, {"quantity": "energy of the whole removal from this site", "definition": "[the starting surface] + CH₃CN → [the surface without its Mg atom and 2 Cl] + MgCl₂(CH₃CN)", "eV": {"r²SCAN+rVV10": 2.24, "HSE06-D3(BJ)": 2.38, "rev-vdW-DF2": 2.04, "RPBE": 1.1, "ωB97M-V": 2.31}, "agreement": "The 4 methods with dispersion agree on the sign, and span 0.34 eV, or 15% of r²SCAN+rVV10's value. RPBE, without dispersion, has the same sign as r²SCAN+rVV10."}, {"quantity": "energy of the whole removal from the bulk crystal", "definition": "[one Mg atom's share of the bulk crystal] + CH₃CN → MgCl₂(CH₃CN)", "eV": {"r²SCAN+rVV10": 1.57, "HSE06-D3(BJ)": 1.68, "rev-vdW-DF2": 1.38, "RPBE": 0.65, "ωB97M-V": 1.62}, "agreement": "The 4 methods with dispersion agree on the sign, and span 0.30 eV, or 19% of r²SCAN+rVV10's value. RPBE, without dispersion, has the same sign as r²SCAN+rVV10."}], "states": {"about": "All of these are r²SCAN+rVV10's, unless a key names another method. An atom's number is its place in the cell, and a bonded neighbour is any atom within about 1.3 times the sum of the covalent radii. A slab's gap and edges are those of the whole thin slab at its k-points, surface states and underside included, so they aren't the material's own. Where a molecule has no bound empty level, its LUMO is a state of its box. The dipole is the whole cell's, and is positive where its positive end is on top. Numbers differ from state to state. Positions are those of the reacting atom, its ligands and their bonded neighbours, or of the atoms around a vacancy, with the vacuum along +z.", "each": [{"state": "the starting surface", "formula": "Mg₂₄Cl₄₈", "bonded_neighbours_Å": {"Mg24": "Cl66 2.39, Cl61 2.39, Cl48 2.44, Cl58 2.56, Cl59 2.56"}, "bonds_that_tie_it_to_the_surface_Å": {"Mg24": [2.39, 2.39, 2.44, 2.56, 2.56]}, "bader_charges_e": {"Mg24": 1.74}, "gap_eV": {"r²SCAN+rVV10": 6.11, "HSE06-D3(BJ)": 6.69}, "band_edges_from_the_vacuum_eV": {"r²SCAN+rVV10": {"highest_filled": -7.84, "lowest_empty": -1.73}, "HSE06-D3(BJ)": {"highest_filled": -8.43, "lowest_empty": -1.74}}, "dipole_e_Å": 0.01, "positions_Å": "Mg24 9.83 1.74 13.87; Cl48 9.98 1.96 11.45; Cl58 9.31 4.24 13.98; Cl59 12.34 2.24 13.98; Cl61 10.53 -0.49 14.39; Cl66 7.51 1.51 14.39"}, {"state": "the surface with 1 CH₃CN on its Mg atom", "formula": "Mg₂₄C₂H₃NCl₄₈", "other_starts_relaxed_by_dft_lie_higher_by_eV": [0.04], "bonded_neighbours_Å": {"Mg24": "N73 2.16, Cl61 2.41, Cl66 2.41, Cl48 2.59, Cl58 2.66, Cl59 2.67"}, "bonds_that_tie_it_to_the_surface_Å": {"Mg24": [2.41, 2.41, 2.59, 2.66, 2.67]}, "ligands'_bonds_to_metal_atoms_Å": ["CH₃CN: N73–Mg24 2.16"], "rise_from_its_starting_place_Å": 0.38, "bader_charges_e": {"Mg24": 1.75, "N73": -1.42, "sum over the ligands": 0.01}, "gap_eV": {"r²SCAN+rVV10": 5.92, "HSE06-D3(BJ)": 6.65}, "band_edges_from_the_vacuum_eV": {"r²SCAN+rVV10": {"highest_filled": -7.16, "lowest_empty": -1.24}, "HSE06-D3(BJ)": {"highest_filled": -7.76, "lowest_empty": -1.11}}, "dipole_e_Å": 0.6, "positions_Å": "Mg24 9.90 1.84 14.25; Cl48 9.99 1.98 11.66; Cl58 9.25 4.41 13.96; Cl59 12.52 2.25 13.96; Cl61 10.60 -0.46 14.44; Cl66 7.51 1.58 14.44; N73 10.38 2.57 16.23; C74 10.97 3.45 16.67; C75 11.73 4.58 17.13; H76 12.74 4.52 16.71; H77 11.26 5.50 16.76; H78 11.78 4.60 18.22"}, {"state": "CH₃CN", "formula": "C₂H₃N", "bader_charges_e": {"N1": -1.26}}, {"state": "the surface without its Mg atom and 2 Cl", "formula": "Mg₂₃Cl₄₆", "bonded_neighbours_Å": {"Cl46": "Mg20 2.39, Mg17 2.39", "Cl63": "Mg23 2.30, Mg17 2.50", "Cl57": "Mg15 2.29, Mg20 2.50", "Mg17": "Cl46 2.39, Cl63 2.50, Cl49 2.51, Cl56 2.58, Cl44 2.59, Cl32 2.61", "Mg23": "Cl63 2.30, Cl62 2.34, Cl56 2.39, Cl54 2.40", "Mg15": "Cl57 2.29, Cl59 2.34, Cl47 2.39, Cl58 2.40", "Cl56": "Mg23 2.39, Mg14 2.50, Mg17 2.58", "Mg14": "Cl44 2.46, Cl31 2.47, Cl40 2.47, Cl56 2.50, Cl41 2.53, Cl54 2.54"}, "gap_eV": {"r²SCAN+rVV10": 5.61, "HSE06-D3(BJ)": 6.21}, "dipole_e_Å": 0.23, "positions_Å": "Mg14 6.40 6.47 11.41; Mg15 13.34 -0.01 13.90; Mg17 9.42 4.27 11.63; Mg23 6.79 4.21 13.86; Cl46 9.98 1.95 11.47; Cl56 6.86 4.01 11.48; Cl57 12.39 2.07 14.11; Cl63 9.07 4.16 14.10"}, {"state": "MgCl₂(CH₃CN)", "formula": "MgC₂H₃NCl₂", "bonded_neighbours_Å": {"Mg1": "N4 2.10, Cl3 2.21, Cl2 2.21"}, "bader_charges_e": {"Mg1": 1.72, "Cl2": -0.87, "Cl3": -0.87, "N4": -1.43}, "homo_lumo_gap_eV": {"r²SCAN+rVV10": 4.65, "HSE06-D3(BJ)": 5.7}, "positions_Å": "Mg1 7.96 7.65 7.85; Cl2 7.33 8.42 5.88; Cl3 8.70 5.88 8.95; N4 7.77 9.22 9.23; C5 7.65 10.09 9.96; C6 7.50 11.19 10.89; H7 8.38 11.83 10.85; H8 7.38 10.80 11.90; H9 6.62 11.78 10.62"}, {"state": "MgCl₂", "formula": "MgCl₂", "bonded_neighbours_Å": {"Mg1": "Cl3 2.17, Cl2 2.17"}, "bader_charges_e": {"Mg1": 1.7, "Cl3": -0.85}}]}, "run_times": ["r²SCAN+rVV10 relaxation in our DFT code, with the learned potential PET-MAD choosing the steps, 5 runs (69 to 78 atoms): 32 to 138 s each on 16 vCPUs (AMD EPYC).", "r²SCAN+rVV10 single point in our DFT code, with a search for lower electronic states, 5 runs (69 to 78 atoms): 41 to 167 s each on 16 vCPUs (AMD EPYC, Intel Xeon).", "search for low forms with the learned potential PET-MAD and D3(BJ), 5 runs (69 to 78 atoms): 631 to 1,214 s each on 16 vCPUs (AMD EPYC, Intel Xeon).", "search for low forms with the learned potential PET-MAD and D3(BJ) (72 atoms): 711 s on 32 vCPUs (AMD EPYC).", "rev-vdW-DF2 single point in our DFT code, with a search for lower electronic states, 4 runs (69 to 78 atoms): 30 to 51 s each on 16 vCPUs (AMD EPYC, Intel Xeon).", "RPBE single point in our DFT code, with a search for lower electronic states, 4 runs (69 to 78 atoms): 20 to 53 s each on 16 vCPUs (AMD EPYC, Intel Xeon).", "HSE06-D3(BJ) single point in our DFT code, with a search for lower electronic states, 3 runs (69 to 72 atoms): 12 to 16 s each on one H200.", "ωB97M-V single point in our DFT code, with a search for lower electronic states, 3 runs (69 to 72 atoms): 26 to 29 s each on one H200.", "HSE06-D3(BJ) single point in our DFT code, with a search for lower electronic states (78 atoms): 364 s on 16 vCPUs (Intel Xeon).", "ωB97M-V single point in our DFT code, with a search for lower electronic states (78 atoms): 865 s on 16 vCPUs (AMD EPYC).", "search for a molecule's low forms with the learned potential OrbMol-v2, 3 runs (3 to 9 atoms): 8 to 17 s each on 8 vCPUs (AMD EPYC).", "r²SCAN+rVV10 relaxation of a molecule in our DFT code, with the learned potential OrbMol-v2 choosing the steps, 3 runs (3 to 9 atoms): 14 to 69 s each on 16 vCPUs (AMD EPYC, Intel Xeon).", "r²SCAN+rVV10 single point of a molecule in our DFT code, with a search for lower electronic states, 3 runs (3 to 9 atoms): 36 to 239 s each on 8 vCPUs (AMD EPYC, Intel Xeon).", "rev-vdW-DF2 single point of a molecule in our DFT code, with a search for lower electronic states, 3 runs (3 to 9 atoms): 24 to 129 s each on 8 vCPUs (AMD EPYC, Intel Xeon).", "RPBE single point of a molecule in our DFT code, with a search for lower electronic states, 3 runs (3 to 9 atoms): 12 to 60 s each on 8 vCPUs (AMD EPYC, Intel Xeon).", "HSE06-D3(BJ) single point of a molecule in our DFT code, with a search for lower electronic states, 2 runs (3 to 6 atoms): 25 to 26 s each on 8 vCPUs (AMD EPYC).", "a run of our DFT code that needed more memory (6 atoms): 226 s on 8 vCPUs (Intel Xeon).", "ωB97M-V single point of a molecule in our DFT code, with a search for lower electronic states, 2 runs (6 to 9 atoms): 77 to 177 s each on 16 vCPUs (AMD EPYC, Intel Xeon).", "HSE06-D3(BJ) single point of a molecule in our DFT code, with a search for lower electronic states (9 atoms): 34 s on 16 vCPUs (AMD EPYC).", "ωB97M-V single point of a molecule in our DFT code, with a search for lower electronic states (3 atoms): 52 s on 8 vCPUs (AMD EPYC).", "r²SCAN+rVV10 single point of the bulk crystal in our DFT code, with a search for lower electronic states (3 atoms): 4 s on 16 vCPUs (AMD EPYC).", "rev-vdW-DF2 single point of the bulk crystal in our DFT code, with a search for lower electronic states (3 atoms): 4 s on 16 vCPUs (AMD EPYC).", "RPBE single point of the bulk crystal in our DFT code, with a search for lower electronic states (3 atoms): 4 s on 16 vCPUs (AMD EPYC).", "HSE06-D3(BJ) single point of the bulk crystal in our DFT code, with a search for lower electronic states (3 atoms): 69 s on 16 vCPUs (AMD EPYC).", "ωB97M-V single point of the bulk crystal in our DFT code, with a search for lower electronic states (3 atoms): 16 s on one H200."]}